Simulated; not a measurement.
{"formula": "TlAg2GaS4", "space_group": "I-4", "property": "electric field gradients and quadrupole couplings", "method": {"name": "r²SCAN", "program": "dft", "known_error": "In our tests on 74 crystals, 83 quadrupole couplings of various elements lay typically 10% from the measured ones, and within 25% four times in five, though small ones can be far off."}, "notes": ["The gradients are for atoms at rest. Vzz is the tensor's principal value of largest size. A coupling is the size of eQVzz/h, for the isotope's tabulated quadrupole moment Q (Stone, IAEA, INDC(NDS)-0833, 2021). A site's number counts its element's sites in the structure's order.", "Spin–orbit coupling is left out, which can move the gradients at and beside Tl. In our tests it moved some heavy elements' by next to nothing, and Bi's in Bi₂Se₃ by over half.", "We haven't compared a gradient at Tl with measurement, so the known error doesn't cover it.", "The remaining notes are on the crystal's structure and ground state.", "r²SCAN puts Cu's and Ag's filled d levels too high, so such a compound's gap is typically 0.6 to 1.1 eV too narrow, and can close."], "caution": "Some of these results are doubtful; see the notes after them.", "structure": {"cell": {"a": 5.839, "c": 11.067}, "sites": [["Tl", "2a", 0, 0, 0], ["Ag", "2b", 0, 0, 0.5], ["Ag", "2c", 0, 0.5, 0.25], ["Ga", "2d", 0, 0.5, 0.75], ["S", "8g", 0.2284, 0.2683, 0.6345]], "relaxed_in": "r²SCAN", "starting_structure": "a calculated one, made by putting other elements into a structure from the Materials Project or the Crystallography Open Database and relaxing it with the learned potential PET-OMat"}, "values": {"sites": {"Tl": {"Vzz_1e21_V_per_m2": -3.08, "asymmetry": 0.0}, "Ag1": {"Vzz_1e21_V_per_m2": 0.63, "asymmetry": 0.0}, "Ag2": {"Vzz_1e21_V_per_m2": 6.16, "asymmetry": 0.0}, "Ga": {"Vzz_1e21_V_per_m2": 0.41, "asymmetry": 0.0, "Vzz_axis": "along c", "isotope": "69Ga", "quadrupole_coupling_size_MHz": 1.7, "highest_NQR_line_MHz": 0.849}, "S": {"Vzz_1e21_V_per_m2": -8.78, "asymmetry": 0.83, "isotope": "33S", "quadrupole_coupling_size_MHz": 14.7, "highest_NQR_line_MHz": 8.16}}}, "ground_state": {"method": "r²SCAN", "program": "dft", "energy_above_hull_meV_per_atom": 16, "magnetic_order": "none"}, "notes_on_the_results": {"notes": ["By Löwdin's projections, Ga's p orbital along the axis of Vzz holds 0.55 electrons, and the two across it 0.56 each on average. These counts move charge from anions to cations, so they compare only between sites with like neighbours, and to about 0.03 electron. In our tests an imbalance of under 0.2 electron followed the gradient poorly.", "Where the asymmetry is near 1, Vzz's sign and axis say little."]}, "run_times": {"this_property": ["r²SCAN single point with electric field gradients (8 atoms, 200 k-points): 16 s on 4 vCPUs (Intel Xeon).", "r²SCAN single point (8 atoms, 200 k-points): 25 s on 4 vCPUs (Intel Xeon).", "Together these used 2.7 vCPU-minutes."]}}